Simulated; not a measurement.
{"series": "Selective deposition: a molecule's loss from a layer of Hacac [acetylacetone (enol)] on bare Cu(111), by each co-reactant", "what_changes": "the co-reactant", "about": "These values are gathered from the members' own records, and the series may have further members that aren't given here. A pair of members is compared in the methods that have both. The methods disagree on it if two put it in opposite orders, each by more than any stated margin, and it's otherwise too close to tell if one is within that margin. Signs are counted likewise. A percentage is null where the mean size is within the margin. Agreement between methods doesn't show that they're right.", "quantities": [{"quantity": "the energy of the fastest reaction's top, from the reactants, in eV", "methods_and_checks": ["Each member is the first loss from one small, full layer, of a molecule from its better-held half (or of the nearest pairs, for a disulfide). A molecule's going back as it came is left out of the losses by heat. Which sorts were searched depends on what lies near those molecules, such as a proton of the face's, so a difference between members may be their packings' doing. A lower path, or another reaction altogether, may exist. Plane-wave PAW DFT on slabs in the DFT code. Learned potentials proposed the structures, r²SCAN+rVV10 converged them, and any other method is a single point on those. Energies have no zero-point terms. The fastest of the searched reactions is taken for each member, by transition-state theory at 250 °C and 10 Pa, so its sort can change along the series. No rate can exceed the gas's collisions with a site. A star marks what is bound to the surface, and an amorphous face is one small patch, whose sites may not be typical. A product can fall back until its by-product leaves, or until a further step uses it up, which is assumed to take a second. An H atom that splits off an arriving molecule on a metal is assumed not to return. This method's transition states missed our check against measurements: r²SCAN+rVV10 put 18 of 19, mostly of small molecules on silicon and metals, lower against the gas than experiments do, and was off by 0.38 eV on average (76% of their mean size, or 3.7 decades in a rate at 250 °C), and rev-vdW-DF2 by 0.30 eV (59%). A second check judged r²SCAN+rVV10's mean errors by pass marks that we fixed beforehand. Its measurements are mostly of small molecules, and its desorptions mostly of weakly bound ones, near 200 K. The 55 free-energy barriers to desorption from metals were 22% off, mostly too high, which passes, but is no better than guessing one value for all (rev-vdW-DF2 was 30% off, mostly too low, and misses). Without Au and Ag r²SCAN+rVV10's error is 32%, which would miss. The 31 on bare oxides and graphite were 18% off, which passes (rev-vdW-DF2 was 29% off, and misses). The 20 prefactors of desorption were 1.5 decades off, mostly too high, which only just passes, but is no better than guessing one value for all. The 16 free-energy barriers to a first reaction on metals were 26% off, mostly too low, which misses (rev-vdW-DF2 was 26% off, mostly too low, and misses). The 14 free-energy barriers to a layer's decomposition on metals were 51% off, mostly too high, which misses, and is no better than guessing one value for all (rev-vdW-DF2 was 50% off, and misses). The worst was four times too high, in a perfect layer that left its fragments no free site, and 3 more layers gave no value. The 10 chances that a precursor reacts at a collision were 4.2 decades off, too high in 8, which misses, and is no better than guessing one value for all (rev-vdW-DF2 was 4.0 decades off, too high in 8, and misses). About half of those references are our estimates from the dose that saturates a face, whereas the calculation is for its best site. The 12 chances that H₂ or CH₄ reacts at a collision with a metal were 1.6 decades off, too high in 12, which passes (rev-vdW-DF2 was 1.0 decades off, too high in 10, and passes). The 43 full layers' densities were 27% off, which misses. On metals the outcome was right for 42 of 43 molecules that react on heating, and 18 of 27 that leave whole, which misses. Another 5 of its slowest cases hadn't ended. No rate was checked for a precursor of Mo, Ru or Hf, on a native oxide, or for any precursor on a layer. These are calculated steps on ideal slabs, and no forecast of whether or where a film grows, even where the methods agree. A rule that we built on such steps called 22 of 50 published cases of selective deposition rightly (44%), where always saying “no selectivity” gets 25."], "members": [{"member": "H₂ [hydrogen]", "note": "C₅H₇O₂* + H₂ → Hacac + H*. Its cell is the wider one. ", "r²SCAN+rVV10": 0.47, "rev-vdW-DF2": 0.52, "optB88-vdW": 0.58}, {"member": "H₂O [water]", "note": "C₅H₇O₂* + H₂O → Hacac + OH*. Its top is no saddle, but a structure on the way that stands in for one, so it's rough. An estimate of a top's vibrations is raised by 0.13 eV at 500 K, which is the median excess of the calculated ones in like losses. In r²SCAN+rVV10 its products lie 0.71 eV above that top, which can matter more to its rate. Its cell is the wider one. The face has rearranged under the bound molecule, in that 2 of its Cu–O bonds parted. The binding includes that, and no barrier to it was searched for.", "r²SCAN+rVV10": -0.08, "rev-vdW-DF2": -0.04, "optB88-vdW": -0.05}, {"member": "NH₃ [ammonia]", "note": "C₅H₇O₂* + NH₃ → Hacac + NH₂*. In r²SCAN+rVV10 its products lie 0.53 eV above that top, which can matter more to its rate. Its cell is the wider one. The face has rearranged under the bound molecule, in that 2 of its Cu–O bonds parted. The binding includes that, and no barrier to it was searched for. ", "r²SCAN+rVV10": 0.29, "rev-vdW-DF2": 0.28, "optB88-vdW": 0.3}], "agreement": {"margin": 0.03, "all methods": {"on_each_member's_sign": {"agree": 3, "disagree": 0}, "on_each_pair's_order": {"agree": 3, "disagree": 0}}, "rev-vdW-DF2 against r²SCAN+rVV10": {"on_each_member's_sign": {"agree": 3, "disagree": 0}, "on_each_pair's_order": {"agree": 3, "disagree": 0}, "mean_difference": 0.0267, "mean_absolute_difference_as_percent_of_the_mean_size": 11.9, "mean_absolute_difference_in_changes_between_members_as_percent_of_their_mean_size": 10.9}, "optB88-vdW against r²SCAN+rVV10": {"on_each_member's_sign": {"agree": 3, "disagree": 0}, "on_each_pair's_order": {"agree": 3, "disagree": 0}, "mean_difference": 0.05, "mean_absolute_difference_as_percent_of_the_mean_size": 17.9, "mean_absolute_difference_in_changes_between_members_as_percent_of_their_mean_size": 18.2}}}, {"quantity": "the fastest reaction's effective free-energy barrier G at 250 °C and 10 Pa, in eV, such that its rate for a site is (kT/h) exp(−G/kT)", "methods_and_checks": ["Each member is the first loss from one small, full layer, of a molecule from its better-held half (or of the nearest pairs, for a disulfide). A molecule's going back as it came is left out of the losses by heat. Which sorts were searched depends on what lies near those molecules, such as a proton of the face's, so a difference between members may be their packings' doing. A lower path, or another reaction altogether, may exist. Plane-wave PAW DFT on slabs in the DFT code. Learned potentials proposed the structures, r²SCAN+rVV10 converged them, and any other method is a single point on those. Energies have no zero-point terms. The fastest of the searched reactions is taken for each member, by transition-state theory at 250 °C and 10 Pa, so its sort can change along the series. No rate can exceed the gas's collisions with a site. A star marks what is bound to the surface, and an amorphous face is one small patch, whose sites may not be typical. A product can fall back until its by-product leaves, or until a further step uses it up, which is assumed to take a second. An H atom that splits off an arriving molecule on a metal is assumed not to return. This method's transition states missed our check against measurements: r²SCAN+rVV10 put 18 of 19, mostly of small molecules on silicon and metals, lower against the gas than experiments do, and was off by 0.38 eV on average (76% of their mean size, or 3.7 decades in a rate at 250 °C), and rev-vdW-DF2 by 0.30 eV (59%). A second check judged r²SCAN+rVV10's mean errors by pass marks that we fixed beforehand. Its measurements are mostly of small molecules, and its desorptions mostly of weakly bound ones, near 200 K. The 55 free-energy barriers to desorption from metals were 22% off, mostly too high, which passes, but is no better than guessing one value for all (rev-vdW-DF2 was 30% off, mostly too low, and misses). Without Au and Ag r²SCAN+rVV10's error is 32%, which would miss. The 31 on bare oxides and graphite were 18% off, which passes (rev-vdW-DF2 was 29% off, and misses). The 20 prefactors of desorption were 1.5 decades off, mostly too high, which only just passes, but is no better than guessing one value for all. The 16 free-energy barriers to a first reaction on metals were 26% off, mostly too low, which misses (rev-vdW-DF2 was 26% off, mostly too low, and misses). The 14 free-energy barriers to a layer's decomposition on metals were 51% off, mostly too high, which misses, and is no better than guessing one value for all (rev-vdW-DF2 was 50% off, and misses). The worst was four times too high, in a perfect layer that left its fragments no free site, and 3 more layers gave no value. The 10 chances that a precursor reacts at a collision were 4.2 decades off, too high in 8, which misses, and is no better than guessing one value for all (rev-vdW-DF2 was 4.0 decades off, too high in 8, and misses). About half of those references are our estimates from the dose that saturates a face, whereas the calculation is for its best site. The 12 chances that H₂ or CH₄ reacts at a collision with a metal were 1.6 decades off, too high in 12, which passes (rev-vdW-DF2 was 1.0 decades off, too high in 10, and passes). The 43 full layers' densities were 27% off, which misses. On metals the outcome was right for 42 of 43 molecules that react on heating, and 18 of 27 that leave whole, which misses. Another 5 of its slowest cases hadn't ended. No rate was checked for a precursor of Mo, Ru or Hf, on a native oxide, or for any precursor on a layer. These are calculated steps on ideal slabs, and no forecast of whether or where a film grows, even where the methods agree. A rule that we built on such steps called 22 of 50 published cases of selective deposition rightly (44%), where always saying “no selectivity” gets 25."], "members": [{"member": "H₂ [hydrogen]", "note": "C₅H₇O₂* + H₂ → Hacac + H*. In r²SCAN+rVV10 that rate is 10^-2.0 s⁻¹. Its cell is the wider one. ", "r²SCAN+rVV10": 1.57, "rev-vdW-DF2": 1.61, "optB88-vdW": 1.67}, {"member": "H₂O [water]", "note": "C₅H₇O₂* + H₂O → Hacac + OH*. Its top is no saddle, but a structure on the way that stands in for one, so it's rough. An estimate of a top's vibrations is raised by 0.13 eV at 500 K, which is the median excess of the calculated ones in like losses. In r²SCAN+rVV10 its products lie 0.71 eV above that top, which can matter more to its rate. In r²SCAN+rVV10 that rate is 10^0.2 s⁻¹. Its cell is the wider one. The face has rearranged under the bound molecule, in that 2 of its Cu–O bonds parted. The binding includes that, and no barrier to it was searched for.", "r²SCAN+rVV10": 1.33, "rev-vdW-DF2": 1.21, "optB88-vdW": 1.38}, {"member": "NH₃ [ammonia]", "note": "C₅H₇O₂* + NH₃ → Hacac + NH₂*. In r²SCAN+rVV10 its products lie 0.53 eV above that top, which can matter more to its rate. In r²SCAN+rVV10 that rate is 10^-2.2 s⁻¹. Its cell is the wider one. The face has rearranged under the bound molecule, in that 2 of its Cu–O bonds parted. The binding includes that, and no barrier to it was searched for. ", "r²SCAN+rVV10": 1.58, "rev-vdW-DF2": 1.53, "optB88-vdW": 1.59}], "agreement": {"margin": 0.05, "all methods": {"on_each_member's_sign": {"agree": 3, "disagree": 0}, "on_each_pair's_order": {"agree": 2, "disagree": 0, "too_close_to_tell": 1}}, "rev-vdW-DF2 against r²SCAN+rVV10": {"on_each_member's_sign": {"agree": 3, "disagree": 0}, "on_each_pair's_order": {"agree": 2, "disagree": 0, "too_close_to_tell": 1}, "mean_difference": -0.0433, "mean_absolute_difference_as_percent_of_the_mean_size": 4.7, "mean_absolute_difference_in_changes_between_members_as_percent_of_their_mean_size": 64.0}, "optB88-vdW against r²SCAN+rVV10": {"on_each_member's_sign": {"agree": 3, "disagree": 0}, "on_each_pair's_order": {"agree": 2, "disagree": 0, "too_close_to_tell": 1}, "mean_difference": 0.0533, "mean_absolute_difference_as_percent_of_the_mean_size": 3.6, "mean_absolute_difference_in_changes_between_members_as_percent_of_their_mean_size": 36.0}}}, {"quantity": "the fastest reaction's barrier from the bound molecule, in eV", "methods_and_checks": ["Each member is the first loss from one small, full layer, of a molecule from its better-held half (or of the nearest pairs, for a disulfide). A molecule's going back as it came is left out of the losses by heat. Which sorts were searched depends on what lies near those molecules, such as a proton of the face's, so a difference between members may be their packings' doing. A lower path, or another reaction altogether, may exist. Plane-wave PAW DFT on slabs in the DFT code. Learned potentials proposed the structures, r²SCAN+rVV10 converged them, and any other method is a single point on those. Energies have no zero-point terms. The fastest of the searched reactions is taken for each member, by transition-state theory at 250 °C and 10 Pa, so its sort can change along the series. No rate can exceed the gas's collisions with a site. A star marks what is bound to the surface, and an amorphous face is one small patch, whose sites may not be typical. A product can fall back until its by-product leaves, or until a further step uses it up, which is assumed to take a second. An H atom that splits off an arriving molecule on a metal is assumed not to return. This method's transition states missed our check against measurements: r²SCAN+rVV10 put 18 of 19, mostly of small molecules on silicon and metals, lower against the gas than experiments do, and was off by 0.38 eV on average (76% of their mean size, or 3.7 decades in a rate at 250 °C), and rev-vdW-DF2 by 0.30 eV (59%). A second check judged r²SCAN+rVV10's mean errors by pass marks that we fixed beforehand. Its measurements are mostly of small molecules, and its desorptions mostly of weakly bound ones, near 200 K. The 55 free-energy barriers to desorption from metals were 22% off, mostly too high, which passes, but is no better than guessing one value for all (rev-vdW-DF2 was 30% off, mostly too low, and misses). Without Au and Ag r²SCAN+rVV10's error is 32%, which would miss. The 31 on bare oxides and graphite were 18% off, which passes (rev-vdW-DF2 was 29% off, and misses). The 20 prefactors of desorption were 1.5 decades off, mostly too high, which only just passes, but is no better than guessing one value for all. The 16 free-energy barriers to a first reaction on metals were 26% off, mostly too low, which misses (rev-vdW-DF2 was 26% off, mostly too low, and misses). The 14 free-energy barriers to a layer's decomposition on metals were 51% off, mostly too high, which misses, and is no better than guessing one value for all (rev-vdW-DF2 was 50% off, and misses). The worst was four times too high, in a perfect layer that left its fragments no free site, and 3 more layers gave no value. The 10 chances that a precursor reacts at a collision were 4.2 decades off, too high in 8, which misses, and is no better than guessing one value for all (rev-vdW-DF2 was 4.0 decades off, too high in 8, and misses). About half of those references are our estimates from the dose that saturates a face, whereas the calculation is for its best site. The 12 chances that H₂ or CH₄ reacts at a collision with a metal were 1.6 decades off, too high in 12, which passes (rev-vdW-DF2 was 1.0 decades off, too high in 10, and passes). The 43 full layers' densities were 27% off, which misses. On metals the outcome was right for 42 of 43 molecules that react on heating, and 18 of 27 that leave whole, which misses. Another 5 of its slowest cases hadn't ended. No rate was checked for a precursor of Mo, Ru or Hf, on a native oxide, or for any precursor on a layer. These are calculated steps on ideal slabs, and no forecast of whether or where a film grows, even where the methods agree. A rule that we built on such steps called 22 of 50 published cases of selective deposition rightly (44%), where always saying “no selectivity” gets 25."], "members": [{"member": "H₂O [water]", "note": "C₅H₇O₂* + H₂O → Hacac + OH*. Its top is no saddle, but a structure on the way that stands in for one, so it's rough. An estimate of a top's vibrations is raised by 0.13 eV at 500 K, which is the median excess of the calculated ones in like losses. In r²SCAN+rVV10 its products lie 0.71 eV above that top, which can matter more to its rate. Its cell is the wider one. The face has rearranged under the bound molecule, in that 2 of its Cu–O bonds parted. The binding includes that, and no barrier to it was searched for.", "r²SCAN+rVV10": 0.68, "rev-vdW-DF2": 0.63, "optB88-vdW": 0.67}, {"member": "NH₃ [ammonia]", "note": "C₅H₇O₂* + NH₃ → Hacac + NH₂*. In r²SCAN+rVV10 its products lie 0.53 eV above that top, which can matter more to its rate. Its cell is the wider one. The face has rearranged under the bound molecule, in that 2 of its Cu–O bonds parted. The binding includes that, and no barrier to it was searched for. ", "r²SCAN+rVV10": 0.98, "rev-vdW-DF2": 0.83, "optB88-vdW": 0.9}], "agreement": {"margin": 0.03, "all methods": {"on_each_member's_sign": {"agree": 2, "disagree": 0}, "on_each_pair's_order": {"agree": 1, "disagree": 0}}, "rev-vdW-DF2 against r²SCAN+rVV10": {"on_each_member's_sign": {"agree": 2, "disagree": 0}, "on_each_pair's_order": {"agree": 1, "disagree": 0}, "mean_difference": -0.1, "mean_absolute_difference_as_percent_of_the_mean_size": 12.0, "mean_absolute_difference_in_changes_between_members_as_percent_of_their_mean_size": 33.3}, "optB88-vdW against r²SCAN+rVV10": {"on_each_member's_sign": {"agree": 2, "disagree": 0}, "on_each_pair's_order": {"agree": 1, "disagree": 0}, "mean_difference": -0.045, "mean_absolute_difference_as_percent_of_the_mean_size": 5.4, "mean_absolute_difference_in_changes_between_members_as_percent_of_their_mean_size": 23.3}}}]}